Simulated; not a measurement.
{"formula": "CaGeN2", "space_group": "Pna2_1", "property": "band gap", "method": {"name": "HSE06, without phonons or spin–orbit coupling, but for the values that name the coupling", "program": "dft"}, "caution": "The crystal's structure or ground state is in some doubt; see the notes after the results.", "values": {"band_gap_eV": 4.24, "gap_type": "direct", "valence_top_at": "Γ", "conduction_bottom_at": "Γ", "least_direct_gap_eV": 4.24, "band_gap_with_spin_orbit_eV": 4.24}, "structure": {"cell": {"a": 5.362, "b": 7.707, "c": 5.248}, "sites": [["Ca", "4a", 0.0535, 0.1231, 0], ["Ge", "4a", 0.058, 0.6257, 0.0308], ["N", "4a", 0.0179, 0.5861, 0.3811], ["N", "4a", 0.1036, 0.1653, 0.4595]], "relaxed_in": "r²SCAN", "starting_structure": "a guess, made by putting other elements into a known structure and scaling its cell"}, "ground_state": {"method": "r²SCAN", "program": "dft", "energy_above_hull_meV_per_atom": 16, "band_gap_eV": 3.51, "magnetic_order": "none"}, "notes_on_the_results": {"notes": ["Spin–orbit coupling doesn't change the gap in r²SCAN on this structure, and so is taken not to change HSE06's.", "The remaining notes are on the crystal's structure and ground state.", "The crystal lies 16 meV per atom above another structure of this formula, one from our own calculations in space group Pca2_1.", "Another structure of this formula, one from the Materials Project in space group I-42d, lies 9 meV per atom below the crystal."], "on_the_method": {"known_error": "In our tests on crystals other than halides to which it gave 4 to 6 eV, HSE06 missed 14 measured band gaps by 0.4 eV on average, nearly always too narrow, and 28 edges of absorption by as much, either way."}}, "run_times": {"this_property": ["HSE06 single point with band energies (16 atoms, 24 k-points, bands at 4 k-points): 27 s on 16 vCPUs (AMD EPYC).", "r²SCAN+SOC single point with band energies (16 atoms, 36 k-points, with a search for the band edges over many further k-points): 59 s on 16 vCPUs (AMD EPYC).", "Together these used 23 vCPU-minutes.", "Of these, the runs added for a study of the band edges with spin–orbit coupling (methods run: r²SCAN+SOC) used 16 vCPU-minutes.", "A calculation may also rest on runs that weren't added for it."]}}